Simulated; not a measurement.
{"formula": "CaNi5Ge2", "space_group": "Immm", "property": "relaxed structure and formation energy", "method": {"name": "r²SCAN", "program": "dft", "known_error": "On alloys and other crystals with few anions or none in our tests, it missed measured formation enthalpies by 0.05 eV per atom and volumes by 1.5% on average. Its competing phases and elements may have used any of our builds. Put on one zero, their energies agreed within 0.13 meV per atom in nine of ten, but about one magnetic run in fifty ended in another state."}, "notes": ["A learned potential took the relaxation's first steps, and DFT finished it. No distortion of lower symmetry was looked for, except any that an order of spins or orbitals brings, so the crystal may be unstable against one.", "The hull is built from a list of measured and predicted phases of these elements, in the same method. Most of those were relaxed by a learned potential and then loosely by DFT, which in a few left the potential's cell as it was.", "In our tests the cohesive energies of 22 transition metals missed by 0.4 eV per atom on average, and a compound carries its elements' errors in proportion.", "The states at the Fermi level are averaged over about 0.1 eV.", "A label such as Ni1 counts that element's sites, in the structure's order.", "The formation energy is relative to fcc Ca, ferromagnetic fcc Ni and diamond Ge.", "Our list of phases has no other structure of this formula, so none was compared."], "values": {"formation_energy_eV_per_atom": -0.307, "energy_above_hull_meV_per_atom": 58, "cohesive_energy_eV_per_atom": 4.45, "band_gap_eV": 0.0, "states_at_fermi_level_per_eV_per_atom": 0.53, "unenhanced_sommerfeld_coefficient_mJ_per_K2_per_mol_of_atoms": 1.25, "density_g_per_cm3": 7.16, "volume_Å3_per_atom": 13.88, "magnetic_order": "none", "dimensions_of_bonding": 3, "is_polar": false, "nearest_neighbours_Å": {"Ni–Ge": 2.29, "Ca–Ge": 2.93}, "neighbours": {"Ca": "4 Ge at 2.93 Å and 10 Ni (8 at 3.07 and 2 at 3.33 Å)", "Ni1": "2 Ge at 2.29 Å (180° apart), 8 Ni at 2.56 Å and 2 Ca at 3.33 Å", "Ni2": "3 Ge (1 at 2.32 and 2 at 2.40 Å), 6 Ni at 2.46 to 2.81 Å and 2 Ca at 3.07 Å", "Ge": "7 Ni (1 at 2.29, 2 at 2.32 and 4 at 2.40 Å) and 2 Ca at 2.93 Å"}, "shortest_distances_of_other_pairs_Å": {"Ca–Ca": 3.63, "Ge–Ge": 3.63}, "lowest_mixture_of_other_formulas": [{"formula": "Ca5Ni17Ge8", "space_group": "Amm2", "share_of_atoms": 0.75, "formation_energy_eV_per_atom": -0.421, "structure_is_from": "the Materials Project"}, {"formula": "Ni3Ge", "space_group": "Pm-3m", "share_of_atoms": 0.2, "formation_energy_eV_per_atom": -0.244, "structure_is_from": "the Materials Project"}, {"formula": "Ni", "share_of_atoms": 0.05}], "energy_above_that_mixture_meV_per_atom": 58}, "structure": {"cell": {"a": 3.626, "b": 6.66, "c": 9.195}, "sites": [["Ca", "2a", 0, 0, 0], ["Ni", "2d", 0.5, 0, 0.5], ["Ni", "8l", 0, 0.1847, 0.3566], ["Ge", "4j", 0.5, 0, 0.2508]], "relaxed_in": "r²SCAN", "before_relaxation": {"source": "a calculated one from the Alexandria database", "space_group": "Immm", "cell": {"a": 3.655, "b": 6.715, "c": 9.34}, "sites": [["Ca", "2a", 0, 0, 0], ["Ni", "2d", 0.5, 0, 0.5], ["Ni", "8l", 0, 0.1856, 0.3574], ["Ge", "4j", 0.5, 0, 0.2511]]}}, "notes_on_the_results": {"notes": ["The relaxed crystal is itself among the listed phases, one from Alexandria.", "No lower state came from starting with parallel or opposed spins."]}, "run_times": {"relaxation_and_ground_state": ["The learned potential PET-OMat, first guess at the structure, which DFT may not use (8 atoms): 10 s on 4 vCPUs (Intel Xeon).", "r²SCAN single point, 8 runs (8 atoms): from 8 s (288 k-points, light settings) to 19 s (864 k-points) on 4 vCPUs (AMD EPYC), summing to 89 s.", "r²SCAN single point, 4 runs (16 atoms, spin-polarised, light settings): from 11 s (144 k-points) to 18 s (192 k-points) on 16 vCPUs (AMD EPYC), summing to 56 s.", "r²SCAN relaxation (8 atoms, 320 k-points, 6 steps): 10 s on 16 vCPUs (AMD EPYC).", "r²SCAN single point with band energies (8 atoms, 432 k-points, bands at 323 k-points): 15 s on 16 vCPUs (AMD EPYC).", "Together these used 28 vCPU-minutes."]}}